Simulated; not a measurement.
{"formula": "Ca3Ge4", "space_group": "P6_3/m", "property": "point defect", "of": {"defect": "N on Ge's site", "site": ["Ge", "12i", 0.0897, 0.3462, 0.1049]}, "method": {"name": "HSE06 supercell at one k-point, with the atoms held where r²SCAN left them after a search in PBEsol, and corrected for its size", "program": "VASP 6.6.1, with our DFT code for the band gap and the permittivities, and pydefect 0.10.1 for the correction"}, "notes": ["Only the nearest neighbours are listed, so longer bonds may be left out."], "caution": "Some of these results are doubtful; see the notes after them.", "structure": {"cell": {"a": 8.711, "c": 15.166}, "sites": [["Ca", "2a", 0, 0, 0.25], ["Ca", "2b", 0, 0, 0], ["Ca", "2c", "1/3", "2/3", 0.25], ["Ca", "12i", 0.0914, 0.4252, 0.5997], ["Ge", "2d", "2/3", "1/3", 0.25], ["Ge", "4f", "1/3", "2/3", 0.0526], ["Ge", "6h", 0.3697, 0.0563, 0.25], ["Ge", "12i", 0.0897, 0.3462, 0.1049]], "relaxed_in": "r²SCAN", "starting_structure": "a calculated one from the Materials Project"}, "values": {"host_band_gap_eV": 0.7, "stable_charges": [1, 0, -1], "transition_levels": [{"charges": "+1/0", "above_valence_band_eV": 0.68, "below_conduction_band_eV": 0.01, "kind": "shallow donor"}, {"charges": "0/-1", "above_valence_band_eV": 0.7, "below_conduction_band_eV": 0.0}]}, "ground_state": {"method": "r²SCAN", "program": "our DFT code", "energy_above_hull_meV_per_atom": 13, "magnetic_order": "none"}, "notes_on_the_results": {"notes": ["Charges from +1 to −1 were calculated, in a supercell of 126 atoms whose images lie 15.1 Å apart. There, at one mean-value k-point, away from Γ, VASP relaxed 13 defect structures with PBEsol, and then, with r²SCAN, the best at each charge that the defect held. A relaxation stops, often at its first step in the second functional, once it is predicted to gain under 4 meV more in the first or 8 meV in the second, and that gain is counted. One that runs out of steps may have up to 50 meV left. The size correction (after Kumagai and Oba) uses a static permittivity of 26 to 30 by axis, from our DFT code's perturbation theory with r²SCAN. That functional gives this crystal a direct gap of only 0.53 eV, so the permittivity is a rough one, from a coarse k-mesh that avoids the points of high symmetry. Of three sites it is on the one that is lowest at a charge of +1, by 0.49 and 0.79 eV in PBEsol. Its other charges were started only there, and on another site its levels may differ. Of the four sites that Ge has, only three were calculated.", "VASP then ran HSE06 on three of the defect's structures and on the perfect cell, with the atoms held. Those are the states that were stable in r²SCAN or might become so, and the hybrid hasn't tested any other charge. The valence-band top is the perfect cell's highest level, moved by r²SCAN's step from its k-point to the true top, and the gap of 0.7 eV is HSE06's by our DFT code.", "As the Fermi level rises through the gap, the defect's charge goes from +1 to 0, then −1. (+1/0) is shallow: no deeper state of its electron was found, and a hydrogen-like model with a calculated band mass of 0.82 free-electron masses binds it by roughly 0.015 eV. (0/−1) lies 0.70 eV above the valence-band top and 0.00 eV below the conduction-band bottom.", "Counting from the valence-band top, the study from r²SCAN's energies, in the same gap, has (+1/−1) at 0.61 eV.", "At a charge of +1, it has 2 Ge at 1.94 to 1.97 Å and 1 Ca at 2.63 Å, where Ge had 2 Ge at 2.49 to 2.65 Å and 1 Ca at 2.98 Å, and lies 0.9 Å off the site, and one Ge atom has moved 0.9 Å towards the defect's site. At a charge of −1, it has 1 Ge at 1.94 Å and 1 Ca at 2.44 Å, where Ge had 2 Ge at 2.49 to 2.65 Å and 1 Ca at 2.98 Å (of which 1 Ge is now 3.32 Å away), and lies 1.0 Å off the site.", "A shallow level's depth isn't the hybrid's own, since the model takes its mass and permittivity from the study in r²SCAN. The level (0/−1) lies so near the conduction-band bottom that the charge −1 may not be stable.", "The remaining notes are on the crystal's structure and ground state.", "Learned potentials relaxed some other structures of this formula and put them higher, and DFT didn't calculate them, so one may still be lower.", "In r²SCAN, a gap as narrow as this crystal's is often half the real one, or less."], "on_the_method": {"known_error": "Twenty donors' levels were 0.13 eV from measured ones on average, but the eight deeper than 0.1 eV were 0.3 off and the worst 1.2."}}, "run_times": {"this_property": ["Our DFT code, r²SCAN single point (42 atoms, 18 k-points): 36 s on 4 vCPUs (Intel Xeon).", "Our DFT code, HSE06 single point with band energies (42 atoms, 2×2×2 k-mesh, bands at 3 k-points): 6.2 min on 32 vCPUs (Intel Xeon).", "Our DFT code, r²SCAN single point with band energies (42 atoms, 32 k-points, bands at 4 k-points): 17 s on 16 vCPUs (AMD EPYC).", "Our DFT code, r²SCAN DFPT permittivity and Born charges with their ground state (42 atoms, 18 k-points): 22 min on 16 vCPUs (AMD EPYC).", "Our DFT code, r²SCAN DFPT Γ-point phonons with their ground state (42 atoms, 18 k-points): 5.1 h on 16 vCPUs (AMD EPYC).", "pydefect, finite-size charge corrections, 14 runs: 2 to 3 s each on 4 vCPUs, summing to 36 s.", "Its runs, timed or not, include those on the perfect crystal, and the semilocal search for the defect's structures."]}}